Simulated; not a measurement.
{"material": "amorphous SiO₂/largely crystalline HfO₂ with an oxide layer of 75% Ta and 25% Sn", "family": "dipole layers between amorphous silica and largely crystalline hafnia", "design": {"dopant": "Ta", "codopant": "Sn", "share": 25}, "added_cations_1e14_per_cm2": {"Sn": 1.81, "Ta": 5.44}, "method": "Learned potentials made this structure. NEP89 quenched the two films, and PET-MAD relaxed them, and then, with every mass set to 25 u, melted the middle of the stack at 5000 K, held it at 3200 K for 4.5 ps, cooled it to 1400 K in 9 ps and then to 100 K, and relaxed it. r²SCAN at 500 eV (PAW, Γ point, dipole correction) then relaxed it for up to 12 steps, towards 0.12 eV/Å. Atoms tagged 0 stayed where the potentials put them, and those tagged 2 moved as one body. The undoped stacks' and crystalline oxides' values were calculated beforehand in the DFT code, with the same PAW files. A threshold shift is the vacuum step of a blank, which is the same stack with a layer of HfO₂, less this stack's.", "check_against_measurements": "This method missed its check: for six elements, differences between mean shifts were 0.32 V off, where 0.25 was allowed and predicting no change gives 0.44. That supports a large change's direction, and not its size. The other quantities are unchecked. No measured shift was compared for Sn.", "limits": "There is no silicon channel, gate metal or fixed charge, and the layer was put at the interface by hand. The potentials have no explicit long-range electrostatics. PET-MAD's energies favour large dipoles more than r²SCAN's do, so it probably exaggerates differences between layers. The slab's free faces can set its gap. The melt's height is fixed by an assumed volume for each oxide, which the added thickness mostly repeats.", "note": "This is one small glass. Its step scatters from glass to glass by 0.6 to 1.2 V, depending on the layer, so only the mean of many is a prediction. A state's shares are as the DFT code divides it among the atoms, and another division would give other shares.", "zero_of_the_shifts": "The blank only adds HfO₂ to HfO₂, which should shift nothing, yet its vacuum step lies 0.26 ± 0.05 V from that of the stack with no layer, for an unknown cause. So the zero of these shifts is unsure by about that much, and those from the blank were mostly more negative than the measured ones. This layer's mean shift is negative from the blank and positive from the stack with no layer, so the calculation doesn't show which way it moves a threshold.", "threshold_shift_of_all_cells_V": {"mean": -0.155, "standard_error": 0.073, "cells": 118, "mean_from_the_stack_with_no_layer": 0.145}, "r2SCAN": {"vacuum_step_hafnia_less_silica_eV": -2.031, "slab_gap_eV": 4.11, "highest_filled_state_shares": {"O": 0.95, "Si": 0.0, "Hf": 0.04, "Ta": 0.01, "Sn": 0.0}, "lowest_empty_state_shares": {"O": 0.48, "Si": 0.02, "Hf": 0.08, "Ta": 0.2, "Sn": 0.22}, "threshold_shift_V": 0.335, "largest_force_left_eV_per_angstrom": 0.094, "dopants": {"Sn": {"effective_coordination_number": 4.42, "oxygen_bond_angstrom": 1.978, "share_of_its_oxygens_on_Si": 0.67, "share_of_its_oxygens_on_Hf": 0.22}, "Ta": {"effective_coordination_number": 5.13, "oxygen_bond_angstrom": 1.94, "share_of_its_oxygens_on_Si": 0.14, "share_of_its_oxygens_on_Hf": 0.72}}, "Si_O_Si_bridges": 42, "oxygens_on_one_Si": 12, "O_O_bonds": 0}, "structure_from_the_learned_potentials": {"cell_angstrom": [10.5, 10.5, 30.0], "elements": "O O O O O Si Si O O O O O O O Si O O Si O O O Si Si Si Si O O Si O O O Si O Si O O O O O O O Si O O O Si O Si O O Si Si O O Si O Si O O Si Si O O O Si O Si O O Si O Si O O O O Hf Hf O Hf Hf O O O O O O O O Hf O O Hf Hf O Hf O Hf Hf O O O Hf O Hf Hf O Hf O Hf O O O O Hf O Hf Hf O Hf O Hf O Hf O O O O O O O O O O O O O O O Hf Hf Hf O O O O Ta O Ta O Ta O O Ta O O O O Ta O O Ta Sn Sn O O O O O O O", "tags": "000100001100000111100001011101001111100100100110101111101101001110011110211212212211111222212122211111211222112122121222111211122212112221212112111111111111111111111111111", "positions_angstrom": [[8.595, 2.858, 5.413], [7.49, 2.323, 7.723], [4.572, 2.184, 8.008], [1.287, 9.504, 14.016], [8.938, 7.068, 8.665], [7.246, 3.088, 6.314], [4.482, 1.883, 6.418], [7.182, 4.684, 6.597], [7.611, 2.899, 11.87], [4.401, 0.092, 9.858], [0.291, 10.341, 8.078], [3.583, 8.041, 5.961], [9.866, 8.601, 6.372], [5.073, 6.066, 6.525], [10.054, 2.414, 6.015], [9.87, 4.053, 11.654], [2.921, 6.511, 12.5], [4.644, 1.672, 9.578], [3.578, 2.505, 10.49], [5.875, 2.416, 5.734], [7.478, 7.368, 6.563], [3.532, 6.531, 6.565], [8.811, 2.454, 8.645], [1.147, 8.434, 15.234], [6.568, 6.095, 7.1], [8.571, 3.766, 9.482], [2.028, 9.65, 10.586], [5.367, 10.144, 13.395], [2.935, 6.519, 8.086], [3.572, 5.378, 10.162], [10.207, 0.818, 5.677], [3.209, 9.513, 6.549], [4.011, 9.586, 12.765], [9.552, 7.174, 13.412], [8.029, 6.568, 13.832], [3.89, 3.454, 13.037], [9.075, 1.178, 9.561], [2.65, 5.409, 5.752], [6.499, 6.269, 8.721], [6.151, 1.842, 10.149], [4.184, 0.282, 6.173], [2.167, 3.931, 6.293], [0.983, 5.556, 9.911], [8.343, 9.506, 8.19], [10.048, 2.59, 7.625], [7.709, 6.729, 9.744], [5.389, 6.502, 12.127], [9.527, 10.202, 9.087], [7.862, 5.6, 10.919], [0.786, 3.398, 5.589], [3.973, 6.575, 11.239], [2.867, 2.872, 11.924], [9.759, 9.363, 10.424], [3.997, 7.955, 10.364], [0.589, 5.095, 11.463], [2.064, 4.099, 7.927], [3.388, 9.329, 9.746], [5.094, 0.087, 14.933], [1.741, 9.798, 5.953], [8.399, 4.064, 11.048], [8.673, 8.107, 7.396], [3.147, 9.31, 8.151], [10.49, 6.369, 12.33], [7.792, 0.121, 11.539], [8.456, 9.155, 11.392], [3.262, 2.797, 5.888], [2.335, 5.307, 8.998], [7.482, 8.085, 10.63], [5.815, 1.049, 12.702], [6.876, 1.467, 11.554], [9.129, 8.592, 12.74], [0.245, 10.005, 6.488], [4.042, 2.746, 24.52], [5.095, 2.72, 20.949], [2.556, 2.616, 20.66], [1.6, 2.745, 24.581], [6.33, 2.696, 19.366], [2.749, 4.495, 24.155], [9.249, 7.994, 22.566], [1.407, 9.703, 18.439], [0.161, 6.244, 23.056], [9.29, 9.75, 24.516], [5.166, 6.228, 20.673], [4.615, 3.853, 18.735], [2.651, 6.306, 20.65], [5.192, 9.773, 20.873], [0.767, 5.944, 17.249], [9.289, 2.749, 24.519], [6.848, 2.747, 24.573], [2.748, 0.994, 24.154], [6.529, 0.997, 22.755], [7.92, 6.422, 20.586], [7.995, 4.496, 24.148], [1.166, 6.387, 19.194], [1.6, 9.743, 24.579], [0.163, 2.746, 23.05], [9.252, 1.003, 22.563], [9.101, 1.004, 20.475], [3.664, 0.898, 20.436], [7.17, 4.555, 19.192], [9.655, 4.089, 18.72], [1.863, 4.427, 19.236], [2.748, 7.993, 24.156], [1.166, 2.918, 17.222], [3.602, 4.425, 20.423], [5.411, 6.247, 23.046], [6.525, 4.497, 22.757], [7.996, 7.996, 24.148], [6.389, 10.085, 17.297], [4.881, 4.241, 16.687], [4.001, 0.997, 22.569], [7.555, 1.048, 19.031], [6.849, 6.247, 24.572], [4.042, 9.749, 24.526], [9.127, 8.157, 20.464], [4.0, 8.001, 22.569], [3.805, 7.965, 20.392], [7.998, 0.997, 24.146], [1.277, 0.996, 22.765], [0.164, 9.744, 23.05], [10.384, 6.175, 20.812], [8.813, 4.56, 20.544], [0.093, 8.184, 19.064], [5.411, 2.746, 23.047], [3.462, 9.759, 17.16], [10.435, 2.739, 20.81], [7.849, 2.758, 20.794], [1.275, 4.497, 22.769], [1.602, 6.244, 24.587], [4.044, 6.247, 24.523], [5.161, 8.279, 18.846], [6.85, 9.747, 24.574], [10.314, 9.819, 21.016], [7.832, 9.83, 20.758], [9.246, 4.503, 22.564], [3.998, 4.501, 22.566], [9.29, 6.246, 24.528], [10.444, 0.923, 18.908], [1.277, 7.991, 22.767], [4.021, 7.748, 16.825], [5.41, 9.748, 23.051], [6.521, 6.578, 19.024], [3.048, 4.653, 16.026], [6.527, 7.998, 22.757], [2.624, 9.642, 20.322], [2.6, 7.75, 18.539], [6.166, 7.003, 13.832], [1.283, 4.779, 14.318], [1.137, 2.549, 19.143], [2.373, 1.105, 18.76], [8.378, 4.458, 17.299], [5.051, 0.932, 18.917], [6.84, 3.392, 16.987], [6.517, 9.86, 19.283], [5.01, 6.102, 17.566], [10.408, 7.454, 14.762], [2.057, 1.586, 12.484], [1.82, 4.101, 11.786], [4.836, 0.473, 16.728], [7.814, 6.172, 17.319], [2.518, 7.553, 15.513], [0.988, 4.481, 16.155], [3.23, 5.106, 13.927], [2.192, 10.16, 12.463], [6.379, 8.863, 13.277], [0.844, 9.268, 16.603], [7.654, 8.302, 18.917], [9.566, 4.191, 15.88], [5.188, 5.374, 14.659], [5.412, 7.8, 15.396], [4.452, 2.272, 16.531]]}, "structure_after_r2SCAN": {"cell_angstrom": [10.5, 10.5, 30.0], "elements": "O O O O O Si Si O O O O O O O Si O O Si O O O Si Si Si Si O O Si O O O Si O Si O O O O O O O Si O O O Si O Si O O Si Si O O Si O Si O O Si Si O O O Si O Si O O Si O Si O O O O Hf Hf O Hf Hf O O O O O O O O Hf O O Hf Hf O Hf O Hf Hf O O O Hf O Hf Hf O Hf O Hf O O O O Hf O Hf Hf O Hf O Hf O Hf O O O O O O O O O O O O O O O Hf Hf Hf O O O O Ta O Ta O Ta O O Ta O O O O Ta O O Ta Sn Sn O O O O O O O", "tags": "000100001100000111100001011101001111100100100110101111101101001110011110211212212211111222212122211111211222112122121222111211122212112221212112111111111111111111111111111", "positions_angstrom": [[8.595, 2.858, 5.413], [7.49, 2.323, 7.723], [4.572, 2.184, 8.008], [1.218, 9.509, 13.885], [8.938, 7.068, 8.665], [7.246, 3.088, 6.314], [4.482, 1.883, 6.418], [7.182, 4.684, 6.597], [7.611, 2.909, 11.861], [4.454, 0.072, 9.847], [0.291, 10.341, 8.078], [3.583, 8.041, 5.961], [9.866, 8.601, 6.372], [5.073, 6.066, 6.525], [10.054, 2.414, 6.015], [9.872, 4.082, 11.674], [2.975, 6.534, 12.418], [4.67, 1.654, 9.554], [3.585, 2.465, 10.45], [5.875, 2.416, 5.734], [7.478, 7.368, 6.563], [3.532, 6.531, 6.565], [8.811, 2.454, 8.645], [1.166, 8.452, 15.115], [6.568, 6.095, 7.1], [8.603, 3.767, 9.488], [2.036, 9.63, 10.517], [5.337, 10.109, 13.241], [2.935, 6.519, 8.086], [3.595, 5.346, 10.12], [10.207, 0.818, 5.677], [3.209, 9.513, 6.549], [3.963, 9.554, 12.655], [9.584, 7.188, 13.352], [8.084, 6.536, 13.735], [3.895, 3.435, 12.955], [9.074, 1.178, 9.561], [2.65, 5.409, 5.752], [6.499, 6.269, 8.721], [6.183, 1.855, 10.102], [4.184, 0.282, 6.173], [2.167, 3.931, 6.293], [0.983, 5.597, 9.889], [8.343, 9.506, 8.19], [10.048, 2.59, 7.625], [7.711, 6.737, 9.734], [5.438, 6.454, 11.996], [9.527, 10.202, 9.087], [7.88, 5.611, 10.905], [0.786, 3.398, 5.589], [4.015, 6.568, 11.146], [2.856, 2.857, 11.853], [9.774, 9.368, 10.424], [4.047, 7.948, 10.297], [0.597, 5.108, 11.427], [2.064, 4.099, 7.927], [3.422, 9.328, 9.722], [5.068, 0.032, 14.778], [1.741, 9.798, 5.953], [8.409, 4.075, 11.047], [8.673, 8.107, 7.396], [3.147, 9.31, 8.151], [10.531, 6.412, 12.267], [7.823, 0.144, 11.538], [8.461, 9.169, 11.381], [3.262, 2.797, 5.888], [2.335, 5.307, 8.998], [7.491, 8.098, 10.614], [5.775, 1.03, 12.591], [6.891, 1.479, 11.51], [9.128, 8.612, 12.731], [0.245, 10.005, 6.488], [4.209, 2.801, 24.247], [5.251, 2.761, 20.688], [2.7, 2.68, 20.434], [1.767, 2.8, 24.308], [6.485, 2.745, 19.097], [2.917, 4.549, 23.882], [9.417, 8.049, 22.293], [1.504, 9.768, 18.276], [0.328, 6.299, 22.783], [9.458, 9.804, 24.244], [5.315, 6.283, 20.421], [4.751, 3.88, 18.503], [2.787, 6.345, 20.432], [5.365, 9.842, 20.602], [0.843, 5.995, 17.034], [9.457, 2.804, 24.246], [7.016, 2.801, 24.301], [2.916, 1.049, 23.881], [6.696, 1.052, 22.482], [8.055, 6.492, 20.304], [8.163, 4.551, 23.875], [1.296, 6.418, 18.966], [1.767, 9.798, 24.306], [0.33, 2.801, 22.777], [9.419, 1.058, 22.29], [9.242, 1.062, 20.202], [3.819, 0.969, 20.193], [7.298, 4.622, 18.95], [9.763, 4.177, 18.452], [2.041, 4.473, 18.961], [2.916, 8.048, 23.883], [1.262, 2.939, 16.984], [3.754, 4.481, 20.171], [5.578, 6.302, 22.773], [6.692, 4.552, 22.484], [8.163, 8.05, 23.875], [6.469, 10.154, 17.044], [4.962, 4.272, 16.461], [4.169, 1.052, 22.296], [7.707, 1.091, 18.76], [7.016, 6.302, 24.299], [4.209, 9.804, 24.253], [9.243, 8.212, 20.198], [4.168, 8.055, 22.296], [3.943, 7.998, 20.145], [8.166, 1.052, 23.873], [1.445, 1.05, 22.492], [0.332, 9.799, 22.777], [10.523, 6.184, 20.568], [8.946, 4.624, 20.283], [0.217, 8.196, 18.845], [5.579, 2.801, 22.774], [3.529, 9.797, 17.004], [10.582, 2.808, 20.536], [7.998, 2.809, 20.524], [1.443, 4.552, 22.496], [1.769, 6.299, 24.314], [4.212, 6.302, 24.25], [5.289, 8.328, 18.594], [7.017, 9.802, 24.301], [10.488, 9.884, 20.724], [7.99, 9.886, 20.489], [9.414, 4.557, 22.291], [4.165, 4.555, 22.293], [9.458, 6.3, 24.255], [10.586, 0.987, 18.652], [1.444, 8.046, 22.494], [4.073, 7.781, 16.634], [5.578, 9.802, 22.778], [6.64, 6.637, 18.736], [3.109, 4.747, 15.872], [6.694, 8.052, 22.484], [2.795, 9.698, 20.085], [2.718, 7.775, 18.344], [6.228, 6.989, 13.677], [1.348, 4.782, 14.136], [1.299, 2.604, 18.904], [2.527, 1.169, 18.534], [8.443, 4.496, 17.051], [5.185, 1.01, 18.664], [6.92, 3.39, 16.812], [6.658, 9.911, 19.005], [5.068, 6.135, 17.376], [10.431, 7.44, 14.712], [2.017, 1.596, 12.427], [1.828, 4.09, 11.674], [4.878, 0.529, 16.544], [7.846, 6.203, 17.008], [2.565, 7.612, 15.334], [1.033, 4.515, 15.958], [3.3, 5.117, 13.79], [2.156, 10.178, 12.37], [6.37, 8.849, 13.101], [0.909, 9.31, 16.469], [7.791, 8.359, 18.634], [9.622, 4.225, 15.633], [5.28, 5.351, 14.502], [5.464, 7.783, 15.218], [4.491, 2.323, 16.272]]}, "run_times": ["melt and quench of 2 cells with the learned potential PET-MAD, 64 runs (171 atoms): 2,475 to 5,397 s each on 4 vCPUs (AMD EPYC, Intel Xeon).", "r²SCAN relaxation, 128 runs (171 atoms): 139 to 2,448 s each on 16 vCPUs (AMD EPYC, Intel Xeon).", "HSE06 single point, 4 runs (171 atoms): 484 to 1,053 s each on 16 vCPUs (AMD EPYC, Intel Xeon)."]}